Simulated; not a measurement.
{"formula": "SrLaON", "space_group": "R3m", "property": "piezoelectric response", "method": {"name": "r²SCAN, from the Berry phases and stresses of strained cells, the Born charges and the vibrations at Γ, at 0 K", "program": "dft", "known_error": "In our tests of r²SCAN on three crystals like wurtzite, d₃₃ was 2 to 20% from the measured one, and a soft crystal's coefficients, or those whose electrons' and atoms' parts largely cancel, can be much further off."}, "notes": ["The coefficients are the independent ones of one domain, in Voigt's notation, with x along a and y in the plane of a and b. e is for a held strain, and d for a free crystal. Both change sign in the inverted crystal.", "The remaining notes are on the crystal's structure and ground state.", "The gap in r²SCAN is typically 20 to 30% too narrow, by our tests."], "structure": {"cell": {"a": 3.722, "c": 18.144}, "sites": [["Sr", "3a", 0, 0, 0], ["La", "3a", 0, 0, 0.4969], ["O", "3a", 0, 0, 0.2518], ["N", "3a", 0, 0, 0.7624]], "relaxed_in": "r²SCAN", "starting_structure": "a calculated one from the Alexandria database"}, "values": {"largest_longitudinal_e_C_per_m2": 2.38, "largest_longitudinal_d_pC_per_N": 26.0, "largest_shear_d_pC_per_N": 51.7, "size_of_hydrostatic_d_pC_per_N": 4.1, "largest_longitudinal_g_mV_m_per_N": 59.4, "largest_thickness_coupling_k2_percent": 8.8, "largest_shear_thickness_coupling_k2_percent": 21.4, "largest_clamped_film_e31f_C_per_m2": 2.27, "largest_harvesting_figure_GPa": 13.0, "e_C_per_m2": {"e15": -1.85, "e22": 1.21, "e31": -0.39, "e33": -0.46}, "d_pC_per_N": {"d15": -44.0, "d22": 13.6, "d31": -1.0, "d33": -2.0}, "elastic_constants_GPa": {"C11": 190, "C12": 71.9, "C13": 60.7, "C33": 171, "C44": 47.6, "C14": -8.8}}, "ground_state": {"method": "r²SCAN", "program": "dft", "energy_above_hull_meV_per_atom": 29, "magnetic_order": "none"}, "notes_on_the_results": {"notes": ["The longitudinal e is largest in size along (x, y, z) = (0.00, −0.87, 0.48), at −2.38 C/m². Of that, +0.32 comes from the electrons with the atoms held, and −2.70 from the atoms' shifts, to which the vibration at 167 cm⁻¹ (64% O, 22% N and 10% Sr, by kinetic energy) gives −1.97.", "A plate's most nearly longitudinal thickness vibration has a coupling k² of up to 8.8%, with the plate's normal along (x, y, z) = (0.00, −0.82, 0.57). Along it, the static permittivity with the cell held is 39.2, and the stiffness against stretching is 162 GPa. A shear thickness vibration's k² is up to 21.4%, with the normal along a. Its motion is along (x, y, z) = (0.00, 0.38, 0.92), with an e of 2.18 C/m² in size and a stiffness at zero field of 43.0 GPa. The static permittivity along that normal is 45.7.", "In a film that its substrate holds in the plane, the transverse coefficient e₃₁,f, which is the charge on its faces for a stretch in the plane, is up to 2.27 C/m² in size, with the film's normal along (x, y, z) = (0.00, −0.98, 0.18). With that normal, e₃₁,f is +2.27 C/m² for a stretch along (x, y, z) = (1.00, 0.00, 0.00), against +1.39 for one across that. Of the +2.27, −0.35 comes from the electrons with the atoms held, and +2.62 from the atoms' shifts, to which the vibration at 167 cm⁻¹ (64% O, 22% N and 10% Sr, by kinetic energy) gives +2.21. The harvesting figure e₃₁,f²/ε is up to 13.0 GPa, with the normal along (x, y, z) = (0.46, 0.67, 0.59), where e₃₁,f is 2.22 C/m² in size and the film's relative permittivity is 43.0.", "In size, the largest longitudinal d is 26.0 pC/N, along (x, y, z) = (0.00, −0.88, 0.47). The largest voltage coefficient g of a plate with electrodes on its faces, which is d over the free crystal's permittivity, both along its normal, is 59.4 mV m/N, along (x, y, z) = (0.00, −0.80, 0.60). The largest shear coefficient of any cut is 51.7 pC/N in size, with the field along a, and the shear in a plane that contains the field. The hydrostatic coefficient, which is the polarisation that an equal pressure on all sides gives, is 4.1 pC/N in size. For a field along the polar axis, in whichever sense gives the larger result, the least of the three principal strain coefficients is 1.0 pC/N, so the crystal swells in every direction."]}, "run_times": {"this_property": ["r²SCAN DFPT Γ-point phonons, permittivity and Born charges with their ground state (4 atoms, 196 k-points, further k-points of its own for the field's response): 45 s on 4 vCPUs (Intel Xeon).", "r²SCAN single point with Berry-phase polarisation, 5 runs (4 atoms, 9×9×9 k-mesh): 10 to 19 s each on 4 vCPUs (Intel Xeon), summing to 84 s.", "Together these used 8.6 vCPU-minutes."]}}